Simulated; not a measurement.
{"formula": "Ca8Al2Sn", "space_group": "Immm", "property": "magnetic moments under pressure", "method": {"name": "r²SCAN, from cells of slightly less and more volume with the shape and atoms relaxed, at 0 K", "program": "dft", "known_error": "In our tests of r²SCAN on three strongly magnetic metals, the net moment's fall with pressure was within 12% of the measured one in two of them, but three times too small in YFe₂, and in 29 crystals whose d ln m/d ln V was 1 or more, another meta-GGA found no magnetic order in half, and typically differed by a factor of two in the rest."}, "notes": ["The values leave out spin–orbit coupling."], "caution": "Some of these results are doubtful; see the notes after them.", "values": {"log_moment_slope_with_log_volume": -0.13, "hydrostatic_bulk_modulus_GPa": 29.7}, "structure": {"cell": {"a": 5.32, "b": 8.116, "c": 16.053}, "sites": [["Ca", "4g", 0, 0.2953, 0], ["Ca", "4i", 0, 0, 0.1616], ["Ca", "8l", 0, 0.222, 0.3451], ["Al", "4j", 0.5, 0, 0.3132], ["Sn", "2b", 0, 0.5, 0.5]], "relaxed_in": "r²SCAN", "starting_structure": "a calculated one from the Alexandria database"}, "ground_state": {"method": "r²SCAN", "program": "dft", "energy_above_hull_meV_per_atom": 68, "magnetic_order": "ferromagnetic", "kind_of_order_is_decided_in_this_method": false}, "notes_on_the_results": {"notes": ["With 2% less and more volume (steps of 0.02 in ln V), and the shape and atoms relaxed, in the same magnetic order, the pressure changes by +0.62 and −0.57 GPa, which is a bulk modulus of 29.7 GPa. Each 1% of volume changes a by 0.33%, b by 0.33% and c by 0.35%.", "The integral of the spin density's size, which is 0.10 μB per atom, changes by +0.12% when squeezed and by −0.39% when stretched, so d ln m/d ln V is −0.13. The net moment changes by +0.005 and −0.008 μB per formula unit.", "Its elastic constants didn't settle whether the structure is mechanically stable, and these results are for it with its symmetry kept.", "The remaining notes are on the crystal's structure and ground state.", "The magnetic order is undecided, since a rougher run with opposed spins, which are slight within the atomic spheres, ended near or below parallel spins and wasn't followed up. DFT often gives a metal weak moments that the real one lacks, so this one's may not be real."]}, "run_times": {"this_property": ["r²SCAN relaxation in a fixed cell, 6 runs (11 atoms, 240 k-points, spin-polarised): from 33 s (3 steps) to 80 s (4 steps) on 16 vCPUs, summing to 5.2 min."]}}